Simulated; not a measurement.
{"material": "amorphous SiO₂/largely crystalline HfO₂ with an oxide layer of 75% Ta and 25% Ca", "family": "dipole layers between amorphous silica and largely crystalline hafnia", "design": {"dopant": "Ca", "codopant": "Ta", "share": 75}, "added_cations_1e14_per_cm2": {"Ca": 1.81, "Ta": 5.44}, "method": "Learned potentials made this structure. NEP89 quenched the two films, and PET-MAD relaxed them, and then, with every mass set to 25 u, melted the middle of the stack at 5000 K, held it at 3200 K for 4.5 ps, cooled it to 1400 K in 9 ps and then to 100 K, and relaxed it. r²SCAN at 500 eV (PAW, Γ point, dipole correction) then relaxed it for up to 12 steps, towards 0.12 eV/Å. Atoms tagged 0 stayed where the potentials put them, and those tagged 2 moved as one body. The undoped stacks' and crystalline oxides' values were calculated beforehand in the DFT code, with the same PAW files. A threshold shift is the vacuum step of a blank, which is the same stack with a layer of HfO₂, less this stack's.", "check_against_measurements": "This method missed its check: for six elements, differences between mean shifts were 0.32 V off, where 0.25 was allowed and predicting no change gives 0.44. That supports a large change's direction, and not its size. The other quantities are unchecked. No measured shift was compared for Ca.", "limits": "There is no silicon channel, gate metal or fixed charge, and the layer was put at the interface by hand. The potentials have no explicit long-range electrostatics. PET-MAD's energies favour large dipoles more than r²SCAN's do, so it probably exaggerates differences between layers. The slab's free faces can set its gap. The melt's height is fixed by an assumed volume for each oxide, which the added thickness mostly repeats.", "note": "This is one small glass. Its step scatters from glass to glass by 0.6 to 1.2 V, depending on the layer, so only the mean of many is a prediction. A state's shares are as the DFT code divides it among the atoms, and another division would give other shares.", "zero_of_the_shifts": "The blank only adds HfO₂ to HfO₂, which should shift nothing, yet its vacuum step lies 0.26 ± 0.05 V from that of the stack with no layer, for an unknown cause. So the zero of these shifts is unsure by about that much, and those from the blank were mostly more negative than the measured ones.", "threshold_shift_of_all_cells_V": {"mean": -0.268, "standard_error": 0.07, "cells": 128, "mean_from_the_stack_with_no_layer": -0.003}, "r2SCAN": {"vacuum_step_hafnia_less_silica_eV": -0.831, "slab_gap_eV": 3.904, "highest_filled_state_shares": {"O": 0.93, "Si": 0.0, "Hf": 0.06, "Ta": 0.01, "Ca": 0.0}, "lowest_empty_state_shares": {"O": 0.33, "Si": 0.0, "Hf": 0.05, "Ta": 0.61, "Ca": 0.0}, "threshold_shift_V": -0.761, "largest_force_left_eV_per_angstrom": 0.113, "dopants": {"Ca": {"effective_coordination_number": 4.17, "oxygen_bond_angstrom": 2.293, "share_of_its_oxygens_on_Si": 0.57, "share_of_its_oxygens_on_Hf": 0.29}, "Ta": {"effective_coordination_number": 4.98, "oxygen_bond_angstrom": 1.946, "share_of_its_oxygens_on_Si": 0.28, "share_of_its_oxygens_on_Hf": 0.66}}, "Si_O_Si_bridges": 43, "oxygens_on_one_Si": 10, "O_O_bonds": 0}, "structure_from_the_learned_potentials": {"cell_angstrom": [10.5, 10.5, 30.0], "elements": "O O O Si O O Si O O Si Si Si O O Si Si O Si O Si O Si Si Si O O Si O Si O O O Si Si O O Si O O Si O O Si O O O O O O O O O O Si O Si Si O O Si O O O O O O O O Si O O O O O O O Hf Hf Hf Hf Hf Hf O Hf O Hf O O O O Hf O Hf O O O Hf O O Hf O O O O O O Hf Hf O O O O Hf Hf O O O O O O O O O O Hf O O O O O Hf Hf Hf Hf O Hf O Hf O O O O O Hf O Ta Ta O Ca Ta O O O O O O O O Ca O Ta O O O O Ta O Ta O", "tags": "1001000010000011101111011111001000101000010000101111001100011000011101012112222121111112122211222211221111112121212121112122212122112222121212211111111111111111111111111", "positions_angstrom": [[0.864, 0.163, 13.179], [1.394, 6.51, 7.722], [8.62, 4.161, 5.464], [0.925, 6.964, 11.371], [8.257, 10.079, 9.004], [5.277, 7.773, 5.936], [3.845, 8.242, 6.504], [9.301, 0.424, 6.903], [5.156, 8.491, 10.329], [4.896, 7.31, 9.215], [1.675, 0.043, 9.09], [8.517, 4.153, 8.592], [9.757, 8.275, 7.636], [2.667, 0.768, 8.053], [8.455, 0.093, 10.56], [7.704, 3.07, 10.808], [7.197, 3.813, 12.129], [6.628, 7.547, 6.79], [4.421, 6.034, 10.033], [4.314, 1.513, 11.951], [4.245, 1.91, 10.351], [0.297, 6.183, 14.147], [4.367, 3.67, 6.507], [5.788, 9.246, 11.621], [9.805, 9.898, 11.124], [10.463, 6.466, 12.577], [8.451, 6.235, 15.931], [2.063, 4.945, 16.924], [2.022, 5.938, 6.339], [6.277, 7.185, 8.357], [0.811, 7.393, 15.1], [3.202, 4.806, 6.373], [3.911, 0.792, 7.042], [8.727, 9.536, 7.554], [6.537, 2.663, 9.762], [3.847, 7.892, 8.108], [0.803, 9.944, 11.764], [3.892, 2.138, 6.084], [4.679, 3.568, 8.097], [0.535, 7.675, 8.442], [0.061, 2.708, 6.633], [9.733, 3.197, 16.793], [7.195, 4.681, 6.135], [7.486, 8.92, 6.722], [1.434, 8.998, 8.686], [0.747, 5.16, 5.622], [1.425, 8.431, 11.859], [3.81, 9.864, 6.262], [0.174, 7.082, 9.93], [8.554, 1.687, 11.05], [7.106, 10.087, 11.26], [2.968, 1.698, 12.776], [7.202, 4.192, 7.673], [10.064, 4.243, 6.284], [9.419, 5.589, 14.769], [3.775, 5.847, 11.535], [5.148, 2.332, 9.025], [7.341, 6.294, 6.074], [0.371, 0.977, 8.889], [5.722, 3.923, 12.794], [1.865, 0.13, 10.687], [2.702, 7.331, 5.75], [9.688, 4.899, 7.735], [8.979, 2.593, 8.709], [5.714, 4.137, 5.657], [2.166, 5.912, 11.27], [4.357, 4.388, 11.964], [8.408, 4.434, 10.155], [9.943, 1.676, 7.757], [5.99, 0.253, 17.077], [5.21, 1.019, 8.038], [4.682, 10.371, 12.15], [9.901, 0.776, 24.536], [2.919, 9.374, 20.918], [10.196, 9.696, 16.862], [1.152, 3.169, 22.52], [2.904, 4.586, 23.001], [1.152, 1.924, 24.107], [8.158, 7.168, 24.111], [9.866, 5.669, 19.247], [6.404, 4.588, 23.0], [8.163, 2.766, 20.466], [7.235, 7.105, 15.252], [8.103, 8.178, 20.45], [4.623, 1.188, 18.865], [4.812, 2.084, 16.951], [6.406, 4.325, 20.813], [8.163, 8.418, 22.528], [0.884, 4.18, 18.923], [1.154, 5.697, 22.72], [9.905, 9.833, 23.014], [1.155, 8.418, 22.527], [1.126, 2.769, 20.476], [1.105, 6.738, 18.632], [9.908, 8.465, 24.49], [2.903, 8.467, 24.484], [8.153, 1.922, 24.106], [2.901, 3.219, 24.476], [6.078, 3.528, 18.247], [4.4, 9.454, 16.78], [9.902, 3.218, 24.481], [4.652, 0.448, 22.717], [9.88, 9.567, 20.834], [8.17, 9.489, 18.915], [6.403, 9.498, 20.863], [3.399, 3.31, 18.385], [4.571, 8.188, 20.45], [2.82, 5.32, 18.951], [4.655, 5.701, 22.712], [9.942, 7.057, 20.64], [6.401, 3.218, 24.471], [2.887, 4.293, 20.738], [2.901, 9.835, 23.01], [6.426, 0.196, 19.069], [2.908, 6.024, 24.529], [0.916, 1.582, 18.394], [8.155, 0.445, 22.721], [9.917, 4.317, 20.917], [2.742, 1.704, 20.784], [5.053, 8.96, 18.679], [2.903, 0.778, 24.532], [4.776, 5.845, 18.609], [1.151, 0.446, 22.723], [4.65, 3.175, 22.517], [6.403, 9.836, 23.009], [9.887, 1.67, 20.453], [6.405, 6.025, 24.528], [5.432, 2.309, 12.85], [8.159, 3.169, 22.519], [8.156, 5.698, 22.717], [9.928, 0.077, 18.953], [4.365, 2.611, 20.253], [4.652, 1.924, 24.101], [4.656, 7.171, 24.107], [9.904, 6.023, 24.533], [9.905, 4.584, 23.005], [6.435, 1.726, 20.535], [1.155, 7.17, 24.112], [8.012, 6.624, 19.043], [6.406, 8.467, 24.481], [2.985, 6.92, 20.291], [4.654, 8.423, 22.525], [6.401, 0.778, 24.53], [1.291, 8.148, 20.439], [4.197, 3.443, 15.511], [1.033, 3.04, 17.225], [0.695, 8.176, 16.982], [1.657, 2.72, 15.529], [3.002, 10.196, 13.997], [6.492, 5.415, 19.267], [6.227, 6.922, 20.572], [3.641, 0.654, 16.077], [8.136, 1.597, 18.502], [6.266, 8.216, 12.783], [2.517, 8.625, 16.782], [6.688, 2.429, 15.98], [4.16, 6.862, 12.709], [4.823, 8.666, 15.017], [1.067, 2.421, 13.399], [1.48, 4.988, 14.049], [2.983, 4.786, 15.31], [7.65, 5.042, 16.691], [9.549, 6.828, 17.034], [4.051, 6.254, 15.309], [5.933, 5.127, 13.854], [7.762, 3.179, 17.221], [8.315, 4.207, 19.016], [5.575, 7.071, 14.172], [0.936, 9.232, 18.842]]}, "structure_after_r2SCAN": {"cell_angstrom": [10.5, 10.5, 30.0], "elements": "O O O Si O O Si O O Si Si Si O O Si Si O Si O Si O Si Si Si O O Si O Si O O O Si Si O O Si O O Si O O Si O O O O O O O O O O Si O Si Si O O Si O O O O O O O O Si O O O O O O O Hf Hf Hf Hf Hf Hf O Hf O Hf O O O O Hf O Hf O O O Hf O O Hf O O O O O O Hf Hf O O O O Hf Hf O O O O O O O O O O Hf O O O O O Hf Hf Hf Hf O Hf O Hf O O O O O Hf O Ta Ta O Ca Ta O O O O O O O O Ca O Ta O O O O Ta O Ta O", "tags": "1001000010000011101111011111001000101000010000101111001100011000011101012112222121111112122211222211221111112121212121112122212122112222121212211111111111111111111111111", "positions_angstrom": [[0.752, -0.065, 13.128], [1.394, 6.51, 7.722], [8.62, 4.161, 5.464], [0.803, 6.79, 11.308], [8.257, 10.079, 9.004], [5.277, 7.773, 5.936], [3.845, 8.242, 6.504], [9.301, 0.424, 6.903], [5.155, 8.42, 10.366], [4.896, 7.31, 9.215], [1.675, 0.043, 9.09], [8.517, 4.153, 8.592], [9.757, 8.275, 7.636], [2.667, 0.768, 8.053], [8.395, 0.01, 10.578], [7.684, 3.01, 10.805], [7.107, 3.696, 12.128], [6.628, 7.547, 6.79], [4.304, 6.004, 9.896], [4.162, 1.459, 11.883], [4.188, 1.879, 10.292], [-0.172, 5.845, 13.972], [4.367, 3.67, 6.507], [5.715, 9.187, 11.682], [9.741, 9.763, 11.067], [10.233, 6.293, 12.413], [7.916, 5.735, 15.715], [1.497, 4.588, 16.809], [2.022, 5.938, 6.339], [6.277, 7.185, 8.357], [0.269, 6.977, 15.035], [3.202, 4.806, 6.373], [3.911, 0.792, 7.042], [8.727, 9.536, 7.554], [6.54, 2.601, 9.748], [3.847, 7.892, 8.108], [0.728, 9.752, 11.702], [3.892, 2.138, 6.084], [4.679, 3.568, 8.097], [0.535, 7.675, 8.442], [0.061, 2.708, 6.633], [9.182, 2.652, 16.715], [7.195, 4.681, 6.135], [7.486, 8.92, 6.722], [1.434, 8.998, 8.686], [0.747, 5.16, 5.622], [1.346, 8.241, 11.809], [3.81, 9.864, 6.262], [0.093, 7.022, 9.866], [8.528, 1.611, 11.063], [7.078, 9.971, 11.319], [2.787, 1.636, 12.657], [7.202, 4.192, 7.673], [10.064, 4.243, 6.284], [8.868, 5.314, 14.442], [3.643, 5.688, 11.354], [5.148, 2.332, 9.025], [7.341, 6.294, 6.074], [0.371, 0.977, 8.889], [5.581, 3.806, 12.689], [1.813, 0.012, 10.696], [2.702, 7.331, 5.75], [9.688, 4.899, 7.735], [8.979, 2.593, 8.709], [5.714, 4.137, 5.657], [2.021, 5.713, 11.167], [4.318, 4.26, 11.713], [8.387, 4.385, 10.171], [9.943, 1.676, 7.757], [5.315, -0.25, 16.982], [5.21, 1.019, 8.038], [4.578, 10.33, 12.075], [9.115, 0.118, 24.398], [2.159, 8.764, 20.784], [9.462, 9.112, 16.782], [0.366, 2.511, 22.382], [2.118, 3.928, 22.863], [0.366, 1.266, 23.97], [7.371, 6.51, 23.973], [9.107, 5.127, 19.001], [5.618, 3.93, 22.863], [7.417, 2.199, 20.296], [6.747, 6.788, 15.286], [7.328, 7.576, 20.299], [3.893, 0.682, 18.695], [4.224, 1.628, 16.808], [5.666, 3.725, 20.658], [7.377, 7.76, 22.39], [0.162, 3.669, 18.78], [0.367, 5.039, 22.583], [9.118, 9.175, 22.876], [0.369, 7.76, 22.39], [0.316, 2.187, 20.322], [0.399, 6.226, 18.542], [9.121, 7.807, 24.352], [2.117, 7.809, 24.346], [7.367, 1.264, 23.968], [2.115, 2.561, 24.338], [5.402, 3.064, 17.984], [3.661, 9.028, 16.73], [9.116, 2.56, 24.343], [3.866, -0.21, 22.579], [9.111, 8.933, 20.709], [7.418, 8.934, 18.808], [5.627, 8.896, 20.741], [2.532, 2.718, 18.211], [3.819, 7.592, 20.319], [2.072, 4.793, 18.859], [3.869, 5.043, 22.575], [9.145, 6.435, 20.448], [5.614, 2.56, 24.334], [2.142, 3.661, 20.606], [2.115, 9.177, 22.872], [5.696, -0.357, 18.96], [2.122, 5.366, 24.391], [0.2, 1.029, 18.28], [7.369, -0.213, 22.584], [9.132, 3.678, 20.751], [1.926, 1.075, 20.638], [4.32, 8.437, 18.578], [2.116, 0.12, 24.394], [4.014, 5.282, 18.489], [0.365, -0.212, 22.585], [3.864, 2.517, 22.38], [5.616, 9.178, 22.871], [9.123, 1.055, 20.343], [5.618, 5.367, 24.39], [5.273, 2.218, 12.807], [7.373, 2.511, 22.382], [7.369, 5.04, 22.579], [9.179, -0.491, 18.822], [3.529, 1.986, 20.166], [3.865, 1.266, 23.964], [3.87, 6.513, 23.969], [9.118, 5.365, 24.395], [9.118, 3.926, 22.868], [5.683, 1.154, 20.402], [0.369, 6.512, 23.974], [7.213, 6.072, 18.811], [5.62, 7.809, 24.343], [2.232, 6.317, 20.229], [3.868, 7.765, 22.387], [5.614, 0.12, 24.392], [0.52, 7.565, 20.318], [3.662, 3.068, 15.432], [0.529, 2.5, 17.143], [0.049, 7.647, 16.913], [1.121, 2.374, 15.402], [2.884, 10.049, 13.799], [5.737, 4.83, 19.13], [5.482, 6.326, 20.454], [2.985, 0.237, 15.956], [7.428, 1.068, 18.379], [5.997, 8.181, 12.916], [1.87, 8.097, 16.818], [6.107, 1.839, 15.832], [3.99, 6.712, 12.527], [4.222, 8.326, 14.969], [0.75, 2.162, 13.215], [0.967, 4.618, 13.914], [2.452, 4.415, 15.223], [7.174, 4.418, 16.284], [8.982, 6.184, 16.915], [3.563, 5.849, 15.058], [5.662, 4.963, 13.784], [7.201, 2.645, 17.02], [7.568, 3.668, 18.829], [5.16, 6.864, 14.111], [0.214, 8.712, 18.763]]}, "run_times": ["melt and quench of 2 cells with the learned potential PET-MAD, 64 runs (169 atoms): 2,121 to 4,996 s each on 4 vCPUs (AMD EPYC, Intel Xeon).", "r²SCAN relaxation, 128 runs (169 atoms): 104 to 1,045 s each on 16 vCPUs (AMD EPYC, Intel Xeon).", "HSE06 single point, 4 runs (169 atoms): 406 to 755 s each on 16 vCPUs (AMD EPYC)."]}